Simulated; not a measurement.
{"formula": "RbAl(NH2)4", "space_group": "P4/n", "property": "electronic permittivity and Born charges", "method": {"name": "HSE06 perturbation theory, with the ions held, on the structure from r²SCAN+rVV10", "program": "dft", "known_error": "In our tests of HSE06 on 19 crystals without moments, the electronic permittivity was typically 2% from the measured one, and at worst 35% too low, but no tested crystal was molecular or hydrogen-bonded."}, "notes": ["The indices and the reflectance, at normal incidence, hold well below the gap and above the vibrations, and the polarisability is by Clausius and Mossotti's relation. A single permittivity is a mean over directions, and the single index and the reflectance follow from the mean electronic permittivity. The principal indices are listed lowest first, and the birefringence is their spread.", "Tensors have x along a and y in the plane of a and b, and a Born tensor is that of the atom at its site's listed position, with a row for each direction of the field. An element's sites are numbered in the structure's order.", "The structure's stability wasn't tested in HSE06.", "The remaining notes are on the crystal's structure and ground state.", "The gap in r²SCAN+rVV10 is typically 20 to 30% too narrow, by our tests."], "structure": {"origin_choice": 2, "cell": {"a": 7.181, "c": 5.164}, "sites": [["Rb", "2c", 0.25, 0.25, 0.232], ["Al", "2a", 0.25, 0.75, 0], ["N", "8g", 0.0788, 0.6523, 0.2308], ["H", "8g", 0.0381, 0.4236, 0.8008], ["H", "8g", 0.0665, 0.7141, 0.4066]], "relaxed_in": "r²SCAN+rVV10", "starting_structure": "a measured one from the Crystallography Open Database"}, "values": {"electronic_permittivity": 2.64, "refractive_index": 1.63, "principal_refractive_indices": [1.606, 1.635, 1.635], "birefringence": 0.029, "reflectance_below_the_gap": 0.057, "electronic_polarisability_Å3_per_formula_unit": 11.2, "electronic_permittivity_tensor": [[2.67, 0, 0], [0, 2.67, 0], [0, 0, 2.58]], "born_charges_e": [{"site": "Rb", "mean": 1.23, "tensor": [[1.27, 0.01, 0], [-0.01, 1.27, 0], [0, 0, 1.14]]}, {"site": "Al", "mean": 2.31, "tensor": [[2.16, 0.01, 0], [-0.01, 2.16, 0], [0, 0, 2.63]]}, {"site": "N", "mean": -1.39, "tensor": [[-1.36, 0.01, 0.05], [0.05, -1.44, 0.2], [0.03, 0.17, -1.37]]}, {"site": "H1", "mean": 0.27, "tensor": [[0.28, 0.03, 0.04], [0.01, 0.33, -0.02], [-0.01, -0.03, 0.21]]}, {"site": "H2", "mean": 0.23, "tensor": [[0.19, -0.01, 0.13], [-0.01, 0.3, -0.01], [0.16, 0.01, 0.22]]}]}, "ground_state": {"method": "r²SCAN+rVV10", "program": "dft", "energy_above_hull_meV_per_atom": 0, "magnetic_order": "none"}, "notes_on_the_results": {"notes": ["The remaining notes are on the crystal's structure and ground state.", "Its volume ends 10% smaller than in the measured structure from which it began. The calculation leaves out thermal and zero-point expansion."]}, "run_times": {"this_property": ["HSE06 single point (28 atoms, 8 k-points): 7 s on 16 vCPUs (Intel Xeon).", "HSE06 DFPT permittivity and Born charges with their ground state (28 atoms, 8 k-points, further k-points of its own for the field's response): 70 s on 16 vCPUs (Intel Xeon).", "Together these used 21 vCPU-minutes."]}}